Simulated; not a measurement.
{"formula": "Na2CdSnS4", "space_group": "I-4", "property": "relaxed structure and ground state", "method": {"name": "r²SCAN+D3", "program": "dft", "in_general": "The crystal is relaxed with density functional theory in a plane-wave PAW code, using r²SCAN+D3, with spin. That is r²SCAN, a meta-GGA functional, with the D3(BJ) correction for dispersion forces. DFT starts from a learned potential's guess (PET-MAD or PET-OMat) where that lies near the starting structure, and from the starting structure too where the guess goes far. A few collinear magnetic orders are tried wherever a moment survives, and the relaxation keeps the starting symmetry unless such an order lowers it. All this is at 0 K, for perfectly ordered crystals, without zero-point energy, spin–orbit coupling or a Hubbard U. D3 adds an attraction between pairs of atoms, whose strength goes by their elements and their numbers of neighbours. It is used with Becke–Johnson damping and without its three-body term. D4 has one, but its pair terms differ too, since they depend on charges and have other fitted numbers. In the binding between layers, chains or molecules, that difference outweighed the triples in about half of 38 crystals that we compared. For some elements the pairs' strength can change abruptly with the number of neighbours, which put steps of up to 75 meV per atom in the energies of their measured crystals as we scaled the cells. Such steps turned up with Cr, Mn, Fe, Co, Ni, Ge, Mo, Tc, Ru, Pd, In, Sn, W, Re, Tl and Pb, though seldom with some of them."}, "notes": ["The dispersion term of r²SCAN+D3 can change abruptly with an atom's number of neighbours. As we scaled measured crystals' cells, this put steps of up to 6 meV per atom in the energies of some with Sn. We didn't check this crystal or its elements' references for such a step. One could make its cell and energy wrong."], "structure": {"cell": {"a": 6.502, "c": 9.787}, "sites": [["Na", "2a", 0, 0, 0], ["Na", "2c", 0, 0.5, 0.25], ["Cd", "2b", 0, 0, 0.5], ["Sn", "2d", 0, 0.5, 0.75], ["S", "8g", 0.2128, 0.2654, 0.6249]], "relaxed_in": "r²SCAN+D3", "starting_structure": "a calculated one from the Materials Project", "before_relaxation": {"space_group": "C2", "cell": {"a": 9.004, "b": 10.498, "c": 6.467, "beta": 133.8}, "sites": [["Na", "2a", 0, 0, 0], ["Na", "2b", 0, 0.2537, 0.5], ["Cd", "2a", 0, 0.4873, 0], ["Sn", "2b", 0, 0.7374, 0.5], ["S", "4c", 0.2115, 0.6117, 0.4719], ["S", "4c", 0.2296, 0.8597, 0.9403]]}}, "values": {"volume_Å3_per_atom": 25.86, "density_g_per_cm3": 3.25, "formation_energy_eV_per_atom": -0.955, "band_gap_eV": 2.45, "least_direct_gap_eV": 2.45, "magnetic_order": "none"}, "notes_on_the_results": {"notes": ["Relaxed Na₂CdSnS₄: space group I-4, 8 atoms in the primitive cell, 25.86 Å³ per atom, 3.25 g/cm³", "The crystal began in space group C2 with 8 atoms in the primitive cell, and ended within 0.03 Å of this higher symmetry.", "Neighbours: Na1 has 4 S at 2.70 Å [NaS₄ tetrahedron, angles 102 to 126°]. Na2 has 4 S at 2.82 Å [NaS₄, with angles of 101 and 129°]. Cd has 4 S at 2.53 Å [CdS₄ tetrahedron, angles 104 to 122°]. Sn has 4 S at 2.40 Å [SnS₄ tetrahedron, angles 105 to 119°]. S has 1 Sn at 2.40 Å, 1 Cd at 2.53 Å and 2 Na at 2.70 and 2.82 Å.", "Formation energy: −0.955 eV per atom, from bcc Na (space group Im-3m), hcp Cd (space group P6_3/mmc), grey Sn (space group Fd-3m) and orthorhombic S₈ (space group Fddd).", "Magnetism: no moments survive from a start with parallel spins.", "Band gap (r²SCAN+D3): 2.45 eV, direct, at Γ."]}, "run_times": {"this_calculation": ["r²SCAN+D3 single point (8 atoms, 48 k-points, spin-polarised): 8 s on 4 vCPUs (AMD EPYC).", "r²SCAN+D3 relaxation, 2 runs (8 atoms, 48 k-points): 12 s (3 steps) and 14 s (7 steps) on 4 vCPUs (AMD EPYC).", "r²SCAN+D3 relaxation (8 atoms, 192 k-points, 5 steps): 20 s on 16 vCPUs (AMD EPYC).", "r²SCAN+D3 single point with band energies, 2 runs (8 atoms, 48 k-points): 5 s (bands at 5 k-points) and 14 s (bands at 109 k-points) on 4 vCPUs (AMD EPYC).", "s-dftd3, D3 dispersion energies at several volumes (8 atoms): 1 s on 4 vCPUs (AMD EPYC).", "Together these used 8.9 vCPU-minutes."]}}